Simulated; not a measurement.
{"formula": "PdPb2", "space_group": "I4/mcm", "property": "sound speeds, the Debye temperature, and rough estimates of the thermal conductivity", "method": {"name": "Christoffel's equation for sound, starting from the crystal as relaxed in rVV10", "program": "VASP 6.6.1", "run_in": "rVV10", "by_quantity": ["Debye temperature, longitudinal speed of sound, transverse speed of sound: rVV10, from the elastic constants"], "in_general": "The elastic constants, from strained cells in the ground state's own method, give the speeds and the Debye temperature. Cahill's model gives the conductivity of a glass, and Slack's formula a rough one for the crystal, with no scattering calculated and the anharmonicity guessed from Poisson's ratio. In our test on 51 measured crystals, with r²SCAN's elastic constants, Slack's was typically off by a factor of 2.6, either way. The ground state's own program gives the stresses. Our own scripts fit the elastic constants to them, and apply the published formulas."}, "values": {"longitudinal_sound_speed_of_a_polycrystal_in_km/s": 2.72, "shear_sound_speed_of_a_polycrystal_in_km/s": 1.15, "Debye_mean_of_the_sound_speeds_in_km/s": 1.29, "highest_sound_speed_in_any_direction_in_km/s": 2.85, "lowest_sound_speed_in_any_direction_in_km/s": 0.94, "acoustic_impedance_of_a_polycrystal_in_MRayl": 31.3, "Debye_temperature_from_the_elastic_constants_in_K": 131, "least_lattice_thermal_conductivity_at_300_K_by_Cahill's_model_in_W/(m_K)": 0.32, "lattice_thermal_conductivity_at_300_K_by_Slack's_formula_in_W/(m_K)": null}, "structure": {"cell": {"a": 7.081, "c": 5.992}, "sites": [["Pd", "4a", 0, 0, 0.25], ["Pb", "8h", 0.1625, 0.6625, 0]], "relaxed_in": "rVV10", "starting_structure": "a measured one from the Crystallography Open Database"}, "notes_on_the_results": {"notes": ["Sound, from the elastic constants by VASP's rVV10: in a polycrystal 2.72 km/s lengthwise and 1.15 in shear, from a bulk modulus of 64.7 GPa, a shear modulus of 15.2 GPa and a density of 11.51 g/cm³. Its acoustic impedance is 31.3 MRayl.", "The three waves' speeds in km/s are 2.85, 1.25 and 0.94 along a; 2.81, 0.94 and 0.94 along c. Over all directions they range from 0.94 to 2.85.", "Debye temperature: 131 K, from a mean speed of 1.29 km/s, which is over the single crystal's directions and weights the slowest waves most.", "Cahill's model gives 0.32 W/(m K) at 300 K for the conductivity that its lattice would have as a glass, which is roughly the least that it could have.", "In rVV10 it is a metal, whose electrons carry and scatter heat, so Slack's estimate is left out."]}, "run_times": {"this_calculation": ["The learned potential PET-OMat, finite-difference Hessian to precondition DFT's relaxation, 4 runs (6 atoms): 9 s each on 4 vCPUs (Intel Xeon), summing to 36 s.", "VASP, rVV10 relaxation in a fixed cell for the elastic constants, 4 runs (6 atoms, 12×12×12 k-mesh): from 13 min (3 steps) to 40 min (5 steps) on 16 vCPUs, summing to 1.7 h.", "Together these used 27 vCPU-hours."]}}